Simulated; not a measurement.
{"film": "amorphous InGaZnO₄ (cooled at 270 K/ps)", "defect": "one added H", "method": "Plane-wave PAW DFT in VASP 6.6.1, with the potentials In_d, Ga_d_GW, Zn, O and H, at 450 eV, in a periodic amorphous cell of about 72 metal atoms, made self-consistent at the one k-point (¼, ¼, ¼). Each run begins with a rough one in PBEsol, which in a charged cell gives a BRMIX warning, as it starts from neutral atoms. Every run is a single point at a structure that r²SCAN relaxed in our DFT code, in a cell that a learned potential had quenched. A defect's structure is a minimum from a search about one site. It needn't be the lowest there, nor its charge the stable one. The cell has one defect for about 100 O, and a uniform background cancels any charge. Its O are matched to the perfect film's by the least movement, which also names any vacant site, and a distance from the defect is from the nearest of that site and its H. r²SCAN and LAK are meta-GGAs, and HSE06 is a screened hybrid. A quadrupole coupling, as NMR sees it, is C_Q = eQV_zz/h, where V_zz is the largest principal value in size of the electric field gradient at the nucleus, with the atoms at rest and no spin. η is that tensor's asymmetry, from 0 to 1, and near 1 the sign of C_Q means little. Q is 2.85783 for ²H, −25.58 for ¹⁷O, 772 for ¹¹⁵In, 107 for ⁷¹Ga and 122 for ⁶⁷Zn, in mb (Pyykkö, Mol. Phys. 116, 1328, 2018), the last good to 8%. The cores are frozen, so their polarisation is left out. The atoms described are any H, any hydroxyl's O, the nearest metal to any H on metal and, where electrons are trapped, the nearby metal or pair of metals whose spheres gain most s electrons in r²SCAN. Beside an H, those must also match the metals that hold the electrons in our DFT code. If that leaves no O or no metal, the most changed one is added, which is that within 4 Å whose 1s level the defect moves most, up or down. In, Ga and Zn count as bonded to O within 2.65, 2.35 and 2.5 Å, and to H within 2.45, 2.2 and 2.25, and H to O within 1.3.", "film's_making": "The film is modelled by 8 cubic, periodic and stoichiometric cells of 168 atoms, with no surface and no hydrogen of their own. A learned potential cooled each from a melt, at 270 K/ps from 1,900 to 700 K, at no pressure. r²SCAN relaxed the cells to zero pressure, though a cube keeps a shear stress of about 1 GPa, and aged them: it put a vacancy (neutral, and +2) or a proton at each O, or a hydride beside each metal atom, relaxed, undid that and relaxed again, and kept any form that was over 0.04 eV lower with no O–O or metal–metal bond. A wider search can still find lower ones. A sputtered or ALD film isn't made so, and its structure may differ.", "known_errors": "Against PySCF's r²SCAN with all electrons in 11 small molecules, the gradients at In, Ga and Zn were on average 10 to 12% too small with the usual potentials, and 2 to 4% with semicore ones, which free the next s and p shells. With either they were about 4% too small at O, and 3% too large at H. In four cells of amorphous InGaZnO₄, semicore potentials raised In's by 10%, Ga's by 9% and Zn's by 4%. No value here is corrected for that. In five defects' cells with the usual potentials, a cutoff of 600 eV or four k-points moved an element's in r²SCAN by under 1% on average. No larger cell was tried, and no second code has repeated a film.", "lab_check": "Against seven measured couplings of Zn, Ga and O in crystalline oxides and hydroxides, r²SCAN's median miss was 20%, which misses our bar of 15%, LAK's 20% and HSE06's 18%. r²SCAN's were 20 to 26% too small at three Ga, 43% at the one Zn, and up to 17% too large at three O. With semicore potentials, which we tried afterwards, its median miss was 18%. We found none at In or H, or in a film.", "series": "Quadrupole couplings: added H atoms in amorphous InGaZnO₄ (cooled at 270 K/ps)", "cell": {"name": "cell 4, site 84", "atoms_with_no_defect": "In24 Ga24 Zn24 O96", "side_Å": 12.87, "film's_density_g/cm³": 5.75}, "charge": "+1", "hydrogen_is": "a hydroxyl", "atoms_within_4_Å_of_the_defect_or_described_below,_by_their_numbers_in_this_cell,_xyz_in_Å": "H 168: 0.00 0.00 0.00; O 129: -0.84 -0.49 -0.07; O 159: 2.23 -0.14 0.04; O 144: -0.67 2.20 -0.52; Ga 33: -2.14 1.04 -0.54; Zn 51: -0.74 -1.85 1.46; Zn 65: 1.82 -1.08 -1.55; O 118: 0.84 0.53 -2.44; In 1: -0.81 -0.91 -2.62; Zn 70: 0.21 2.68 1.08; O 137: 1.19 1.62 2.32; O 111: 1.19 -2.33 1.99; O 93: -2.28 0.63 -2.38; Zn 54: 0.73 2.73 -1.84; O 84: -0.66 -0.92 3.21; Zn 56: 2.81 -1.34 1.40; Ga 27: 3.27 1.38 -0.19; O 134: 2.07 2.89 -0.20; Ga 37: 0.18 0.75 3.57; O 112: 0.83 -2.34 -2.76; O 94: -3.69 -0.24 -0.39; O 85: -1.90 -2.64 -2.00; O 103: -2.19 -3.13 1.12", "about_this_form": ["A wider search in r²SCAN has since found a lower form at this site and charge.", "The film doesn't go back once this defect is undone, so its changes include a lasting rearrangement."], "nuclei": [{"nucleus": "²H of atom 168", "is": "a hydroxyl's H", "neighbours_(and_how_many_O_each_metal_has)": "nearest O at 0.976 and 2.23 Å; its O has Zn at 2.05 Å (4 O), Ga at 2.06 Å (5 O), In at 2.59 Å (6 O)", "C_Q_MHz": {"r²SCAN": 0.265, "LAK": 0.265, "HSE06": 0.267}, "η": {"r²SCAN": 0.02, "LAK": 0.02, "HSE06": 0.02}}, {"nucleus": "¹⁷O of atom 129", "is": "a hydroxyl's O", "neighbours_(and_how_many_O_each_metal_has)": "Zn at 2.05 Å (4 O), Ga at 2.06 Å (5 O), In at 2.59 Å (6 O); H at 0.976 Å", "from_the_defect_Å": 0.98, "in_the_perfect_film": "Ga at 1.95 Å (5 O), Zn at 1.98 Å (4 O), Zn at 2.10 Å (5 O), In at 2.37 Å (6 O)", "moved_from_there_Å": 0.25, "in_the_perfect_film_in_r²SCAN": {"C_Q_MHz": -2.68, "η": 0.86}, "C_Q_MHz": {"r²SCAN": -5.14, "LAK": -5.41, "HSE06": -5.18}, "η": {"r²SCAN": 0.68, "LAK": 0.58, "HSE06": 0.7}}, {"nucleus": "⁶⁷Zn of atom 70", "is": "the most changed metal within 4 Å", "neighbours": "O at 1.89, 1.90, 1.95 and 2.27 Å; nearest metal Zn at 2.97 Å", "from_the_defect_Å": 2.9, "in_the_perfect_film": "O at 1.95, 1.97, 2.04, 2.10 and 2.43 Å; nearest metal Zn at 2.84 Å", "moved_from_there_Å": 1.72, "in_the_perfect_film_in_r²SCAN": {"C_Q_MHz": -21.7, "η": 0.89}, "C_Q_MHz": {"r²SCAN": 40.5, "LAK": 41.2, "HSE06": 40.7}, "η": {"r²SCAN": 0.39, "LAK": 0.39, "HSE06": 0.42}}], "other_atoms_within_4_Å": {"columns": "the atom (and its neighbours), its distance from the defect in Å, C_Q in MHz in the perfect film in r²SCAN, the same here in r²SCAN, LAK and HSE06, and η here in r²SCAN", "rows": ["O 159 (GaZn2, was GaZn3) 2.23 -2.07 4.25 3.99 4.39 0.68", "O 144 (InGaZn2) 2.36 2.58 3.55 3.39 3.60 0.47", "Ga 33 (5 O) 2.44 -19.1 22.0 22.1 23.0 0.04", "Zn 51 (4 O) 2.47 17.1 -16.9 -17.2 -17.5 0.45", "Zn 65 (4 O) 2.62 39.5 38.5 39.1 39.1 0.32", "O 118 (In2Zn2) 2.64 2.16 2.04 1.95 2.21 0.48", "In 1 (6 O) 2.89 249 247 247 261 0.05", "O 137 (Ga2Zn) 3.07 5.61 5.62 5.30 5.78 0.63", "O 111 (In2Zn2) 3.28 -1.21 -1.52 -1.48 -1.57 0.55", "O 93 (InGa2Zn) 3.36 -1.33 1.54 1.54 1.50 0.73", "Zn 54 (6 O) 3.37 11.6 -11.9 -12.2 -12.4 0.70", "O 84 (InGa2Zn) 3.40 -1.45 -1.90 -1.84 -1.93 0.65", "Zn 56 (4 O) 3.41 -12.2 -14.1 -14.3 -14.8 0.78", "Ga 27 (4 O) 3.55 12.3 7.9 7.9 8.3 0.68", "O 134 (Ga2Zn2) 3.56 4.57 -4.31 -4.21 -4.42 0.72", "Ga 37 (4 O) 3.65 26.7 22.3 22.3 23.0 0.69", "O 112 (In3Zn2, was InZn2) 3.71 -3.27 -2.16 -2.13 -2.17 0.68", "O 94 (InGa3) 3.72 -3.42 -2.70 -2.55 -2.80 0.86", "O 85 (In3Zn) 3.82 1.66 1.76 1.66 1.80 0.71", "O 103 (In2Zn2) 3.98 -1.91 2.23 2.09 2.28 0.89"]}, "run_times": ["r²SCAN ground state, with core levels and field gradients, in VASP, 2 runs (168 to 169 atoms): 773 to 827 s each on 16 vCPUs (AMD EPYC, Intel Xeon).", "LAK ground state, with core levels and field gradients, in VASP (169 atoms): 862 s on 16 vCPUs (AMD EPYC).", "HSE06 ground state, with core levels and field gradients, in VASP (169 atoms): 3,586 s on 16 vCPUs (AMD EPYC)."]}